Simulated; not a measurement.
{"what": "The passage of one Br atom through monolayer h-BN with a single B vacancy.", "series": ["Non-metal atoms through monolayer h-BN with a single B vacancy (the atom changes)", "Br atoms through openings in monolayer h-BN (the opening changes)"], "method": "Plane-wave PAW DFT in VASP 6.6.1, with Gaussian smearing of 0.01 eV, and a correction of the energy for the cell's dipole. Structures, and every value that names no other method, are from r²SCAN+rVV10 on Γ alone, at its own lattice constant. Structures, paths and vibrations are on quicker settings (450 eV, coarser grids and softer datasets), and the values under energies are single points at 500 eV. At each minimum and top the next lower total moment was tried too. So was the next higher, if the free guest and the empty sheet have that much, if moments were opposed, or if the gap for turning a spin was under 1.2 eV. Where a low-lying state had two or more unpaired electrons on separate atoms, one start with those opposed was tried as well. The values of HSE06+D3(BJ), rev-vdW-DF2, RPBE+D3(0) are single points at those structures, from r²SCAN+rVV10's lowest spin state and any of another total within 0.4 eV, and not their own minima or saddles. D3 is added by the library dftd3, with no three-body term. The periodic cell is neutral, with one guest, and the sheet free-standing, with no substrate or field. Spin is collinear, with no spin–orbit coupling. Energies are static, with no zero-point or thermal terms, except where they say so.", "search": "The learned potential PET-MAD-S 1.6 proposed the structures: it dropped the atom on up to ten spots of each face (or of one, where they're alike) and put it at 16 random places in the sheet, all within 2.3 Å of the defect's middle, and relaxed 4 ways through, of which 1 had its minima relaxed in DFT. The minima and tops given here were then relaxed in r²SCAN+rVV10, with every atom free and the cell fixed, by our own optimiser. A hop's images were roughly relaxed across it, each with a spring to its proposed place, and its saddle was then converged with no spring. A saddle's order was tested only in the guest's own vibrations. The atom was also dropped into the widest channel in r²SCAN+rVV10 itself, and straight over the potential's best landing if that lay within the sheet and no other drop had reached it. The path is the lowest over all those hops, which may be joined through copies by symmetry. Hops that looked far lower than the highest weren't climbed. No path was tried on which the atom stays behind in place of one of the sheet's, or carries one away, so a lower route may exist.", "lab_check": "This kind missed its only measured barrier: r²SCAN+rVV10 gives 4.2 eV for H through flat graphene, four times the 1.0 eV that one lab infers for it (Sun et al., arXiv:1912.09220), perhaps of another process. H's binding to graphene is within 3% of a value inferred from its lifetime on graphite, and Si's bond in graphene's vacancy within 4% of its imaged length. Six of seven observed sites or moments are right. The exception is H on h-BN, which is seen on B in a thin film, and here rests unbonded. Nothing is checked for the chalcogenides, or for a barrier at a defect.", "known_errors": "The search can miss a lower path or minimum. Two random cases that were searched again, harder and from another seed, gave the same within 1 meV, which is too few to say how often. The cell's size is still untested for atoms. The other functionals are at the main one's lattice constant, so part of their spread is strain. In graphene and h-BN, RPBE gains about 0.8 eV for each Å by which the sheet's bonds lengthen in all, which can be most of a low barrier, and rev-vdW-DF2 a third of that. ", "definitions": "A minimum counts if the guest has pulled none of the sheet's atoms from its place and lies within 3.1 Å of the defect's axis, or else only where no other was found. A landing is the lowest such one that an atom dropped from that side relaxed into, which can lie within the sheet, or any lower one on the paths at over 0.5 Å from the middle on that side, if the way from there has the same top. A barrier is the path's top over that landing, so it leaves out the energy to get away again afterwards. The binding energy is the free atom's and the empty sheet's, less that of the deepest minimum that counts, which needn't lie on the path. A height is over the sheet's middle plane, as that lies about the atom. ", "empty_sheet": {"cell": "N36B35", "lattice_constant_A": 2.498, "faces_are_alike": true, "widest_straight_channel_radius_to_the_nuclei_A": 1.55, "buckling_A": 0.58, "cell_moment_muB": {"r²SCAN+rVV10": 1.0, "HSE06+D3(BJ)": 1.0, "rev-vdW-DF2": 1.0, "RPBE+D3(0)": 1.0}, "largest_opposed_moments_in_the_atoms'_spheres_muB": {"r²SCAN+rVV10": [0.61, -0.55], "HSE06+D3(BJ)": [0.62, -0.57], "rev-vdW-DF2": [0.52, -0.38], "RPBE+D3(0)": [0.53, -0.42]}, "gap_between_the_cells_levels_at_Γ_eV": {"r²SCAN+rVV10": 1.27, "HSE06+D3(BJ)": 2.17}, "about": "It was relaxed from the lowest form that an earlier search, in our DFT code, had found from starts near the plain cut. One whose atoms have hopped to other sites could be lower.", "largest_move_as_the_opening_relaxed_A": 0.33}, "free_atom_moment_muB": {"r²SCAN+rVV10": 1.0, "HSE06+D3(BJ)": 1.0, "rev-vdW-DF2": 1.0, "RPBE+D3(0)": 1.0}, "outcome": "In r²SCAN+rVV10 the top lies 0.5 eV over the free atom, so a landed atom leaves the sheet more easily than it passes, unless leaving has as high a barrier, which wasn't calculated.", "energies": {"barrier_from_above_eV": {"r²SCAN+rVV10": 2.61, "HSE06+D3(BJ)": 2.56, "rev-vdW-DF2": 2.0, "RPBE+D3(0)": 2.35}, "binding_energy_eV": {"r²SCAN+rVV10": 2.08, "HSE06+D3(BJ)": 2.18, "rev-vdW-DF2": 2.27, "RPBE+D3(0)": 2.09}, "top_over_the_free_atom_eV": {"r²SCAN+rVV10": 0.53, "HSE06+D3(BJ)": 0.37, "rev-vdW-DF2": -0.26, "RPBE+D3(0)": 0.26}, "deepest_minimum_over_half_a_molecule_of_Br₂_eV": {"r²SCAN+rVV10": -0.93, "HSE06+D3(BJ)": -1.03, "rev-vdW-DF2": -1.03, "RPBE+D3(0)": -0.98}, "top_over_half_a_molecule_of_Br₂_eV": {"r²SCAN+rVV10": 1.68, "HSE06+D3(BJ)": 1.52, "rev-vdW-DF2": 0.97, "RPBE+D3(0)": 1.38}, "deepest_minimum_over_an_adatom_on_the_perfect_sheet_eV": {"r²SCAN+rVV10": -1.56, "HSE06+D3(BJ)": -1.76, "rev-vdW-DF2": -1.68, "RPBE+D3(0)": -1.61}, "top_over_an_adatom_on_the_perfect_sheet_eV": {"r²SCAN+rVV10": 1.05, "HSE06+D3(BJ)": 0.8, "rev-vdW-DF2": 0.32, "RPBE+D3(0)": 0.74}}, "agreement": {"barrier_from_above": "The 4 functionals span 0.61 eV (23% of r²SCAN+rVV10's value), and agree on the sign.", "binding_energy": "The 4 functionals span 0.19 eV (9% of r²SCAN+rVV10's value), and agree on the sign.", "top_over_the_free_atom": "The 4 functionals span 0.79 eV (149% of r²SCAN+rVV10's value), and differ in sign."}, "the_guest's_vibrations_per_cm": {"about": "Harmonic, and negative where imaginary. The sheet is held still, so the top's lowest, which is taken as the one along the path, can be real. Those under about 100, or 200 for H, are within the noise.", "at_the_landing_from_above": [72, 106, 256], "at_the_top": [2, 223, 300]}, "what_zero_point_energy_would_add_to_the_barrier_eV": 0.01, "rates": {"about": "Passages a second of an atom at the upper landing, by harmonic transition-state theory with no tunnelling: the prefactor times exp(−barrier/kT). The prefactor has only the guest's own vibrations and zero-point energy, with the sheet held still and soft or imaginary modes taken as at least 50 cm⁻¹, so it's rough, by a factor of ten or more. It leaves out getting away on the far side, and the atom's leaving, pairing or etching the sheet by easier ways.", "at_25_C": {"log10_of_the_prefactor_per_s": 11.9, "log10_of_the_rate_per_s": {"r²SCAN+rVV10": -32.2, "HSE06+D3(BJ)": -31.4, "rev-vdW-DF2": -21.9, "RPBE+D3(0)": -27.8}, "spread_in_decades": 10.3}, "at_400_C": {"log10_of_the_prefactor_per_s": 11.9, "log10_of_the_rate_per_s": {"r²SCAN+rVV10": -7.6, "HSE06+D3(BJ)": -7.2, "rev-vdW-DF2": -3.0, "RPBE+D3(0)": -5.7}, "spread_in_decades": 4.6}}, "landing_from_above": {"height_A": 2.06, "nearest_neighbours_A": {"N": [1.88]}, "moment_in_the_guest's_paw_sphere_muB": 0.0, "guest_bader_charge_e": 0.16, "largest_move_of_a_sheet_atom_A": 0.8, "cell_moment_muB": 0, "largest_opposed_moments_in_the_atoms'_spheres_muB": {"r²SCAN+rVV10": [0.6, -0.6], "HSE06+D3(BJ)": [0.62, -0.61], "rev-vdW-DF2": [0.52, -0.52], "RPBE+D3(0)": [0.53, -0.53]}, "gap_between_the_cells_levels_at_Γ_eV": {"r²SCAN+rVV10": 1.72, "HSE06+D3(BJ)": 2.72}}, "top_of_the_path": {"height_A": 0.7, "nearest_neighbours_A": {"N": [1.82, 2.04, 2.07]}, "moment_in_the_guest's_paw_sphere_muB": 0.0, "guest_bader_charge_e": 0.78, "largest_move_of_a_sheet_atom_A": 1.13, "cell_moment_muB": 0, "gap_between_the_cells_levels_at_Γ_eV": {"r²SCAN+rVV10": 1.74, "HSE06+D3(BJ)": 2.58}, "energy_of_deforming_the_sheet_alone_eV": 1.43}, "path": {"about": "From above to below, in r²SCAN+rVV10 on the quicker settings. Energies count from the landing from above, and the images' include the smearing's entropy. Images are only roughly relaxed, on springs, and can lie a few per cent over a saddle. Of two humps in a hop that mirror each other only one was climbed.", "steps": [{"minimum_eV": 0.0, "height_A": 2.06, "nearest_neighbours_A": {"N": [1.88]}}, {"hop": "not climbed, as it looked far lower than the highest"}, {"minimum_eV": 0.48, "height_A": 1.44, "nearest_neighbours_A": {"N": [1.82, 1.82]}}, {"hop": "climbed", "top_eV": 2.59, "images_height_A": [1.44, 1.26, 0.7, -0.02], "images_eV": [0.48, 0.84, 2.59, 2.47], "images_cell_moment_muB": [0.0, 0.0, 0.0, 0.0]}, {"minimum_eV": 2.47, "height_A": -0.02, "nearest_neighbours_A": {"N": [1.8, 2.01, 2.01]}}, {"hop": "a copy of another by symmetry", "top_eV": 2.59, "images_height_A": [0.02, -0.7, -1.26, -1.44], "images_eV": [2.47, 2.59, 0.84, 0.48], "images_cell_moment_muB": [0.0, 0.0, 0.0, 0.0]}, {"minimum_eV": 0.48, "height_A": -1.44, "nearest_neighbours_A": {"N": [1.82, 1.82]}}, {"hop": "not climbed, as it looked far lower than the highest"}, {"minimum_eV": 0.0, "height_A": -2.06, "nearest_neighbours_A": {"N": [1.88]}}], "crosses_this_far_from_the_axis_A": 0.2, "higher_paths_tops_eV": [2.64]}, "structures": {"about": "Cartesian positions in Å, from r²SCAN+rVV10, of the guest and then of 24 of the sheet's atoms about its way.", "cell": [[14.99, 0.0, 0.0], [-7.495, 12.982, 0.0], [0.0, 0.0, 14.0]], "empty": ["N 1.34 -0.77 -0.01", "B -1.26 2.15 0.11", "N 0.02 1.58 0.28", "N -1.25 3.61 0.11", "B 1.22 -2.18 0.00", "N 2.49 -2.88 0.02", "B 2.49 0.03 -0.01", "N 3.75 -0.72 -0.02", "B 1.28 2.18 0.11", "N 2.52 1.46 0.01", "B 0.00 4.33 0.10", "N 1.26 3.63 0.10", "B 3.74 -2.16 0.00", "B 3.76 2.18 -0.01", "N -3.75 -0.73 -0.11", "B -3.75 -2.17 -0.10", "N -2.51 -2.90 -0.10", "B -2.50 0.01 -0.12", "N -1.36 -0.81 -0.30", "B -3.75 2.16 0.00", "N -2.50 1.44 -0.01", "B 0.00 -4.34 0.01", "B -1.25 -2.20 -0.12", "N -0.01 -2.91 -0.02"], "landing_from_above": ["Br 0.24 -0.14 2.12", "N 1.38 -0.80 0.79", "B -1.26 2.17 -0.26", "N 0.02 1.58 -0.42", "N -1.25 3.62 -0.20", "B 1.26 -2.19 0.41", "N 2.50 -2.89 0.16", "B 2.53 0.00 0.41", "N 3.75 -0.72 0.16", "B 1.26 2.14 -0.02", "N 2.49 1.43 0.27", "B 0.00 4.33 -0.13", "N 1.25 3.60 -0.05", "B 3.75 -2.17 0.12", "B 3.74 2.16 0.17", "N -3.76 -0.72 -0.18", "B -3.75 -2.16 -0.11", "N -2.50 -2.89 -0.04", "B -2.51 0.01 -0.25", "N -1.36 -0.81 -0.41", "B -3.75 2.17 -0.14", "N -2.50 1.44 -0.20", "B 0.00 -4.32 0.17", "B -1.23 -2.17 -0.01", "N 0.00 -2.87 0.27"], "top_of_the_path": ["Br -0.28 -0.12 0.82", "N 1.33 -0.81 0.33", "B -1.21 2.24 0.63", "N 0.02 1.85 1.38", "N -1.24 3.66 0.35", "B 1.23 -2.21 -0.08", "N 2.50 -2.89 -0.14", "B 2.51 0.03 0.39", "N 3.73 -0.71 0.17", "B 1.26 2.30 0.83", "N 2.48 1.46 0.61", "B 0.01 4.38 0.30", "N 1.27 3.68 0.41", "B 3.73 -2.15 -0.01", "B 3.74 2.17 0.37", "N -3.77 -0.72 -0.37", "B -3.77 -2.18 -0.42", "N -2.55 -2.95 -0.47", "B -2.50 -0.03 -0.35", "N -1.38 -0.85 -0.74", "B -3.68 2.13 0.10", "N -2.39 1.39 0.18", "B -0.01 -4.35 -0.28", "B -1.31 -2.24 -0.55", "N -0.02 -2.90 -0.32"]}, "run_times": ["r²SCAN+rVV10 relaxations of the perfect sheet's unit in VASP, at eight lattice constants (2 atoms): 412 s on 8 vCPUs (AMD EPYC).", "r²SCAN+rVV10 relaxation in VASP, with any trials of other spin states, 7 runs (71 to 72 atoms): 1,542 to 7,798 s each on 16 vCPUs (AMD EPYC, Intel Xeon).", "a search for resting places and paths, by the learned potential PET-MAD-S 1.6 (72 atoms): 830 s on 8 vCPUs (AMD EPYC).", "r²SCAN+rVV10 relaxation of one image across its path, in VASP, 10 runs (72 atoms): 510 to 1,722 s each on 16 vCPUs (AMD EPYC, Intel Xeon).", "r²SCAN+rVV10 search for a saddle in VASP, with the guest's vibrations and any trials of other spin states there, 3 runs (72 atoms): 1,177 to 3,710 s each on 16 vCPUs (AMD EPYC, Intel Xeon).", "single points in VASP, with any trials of other spin states, by r²SCAN+rVV10, rev-vdW-DF2, RPBE+D3(0), 3 runs (71 to 72 atoms): 1,042 to 1,923 s each on 16 vCPUs (AMD EPYC).", "single points in VASP, with any trials of other spin states, by r²SCAN+rVV10, HSE06+D3(BJ), 3 runs (71 to 72 atoms): 426 to 1,027 s each on 32 vCPUs (AMD EPYC).", "single points in VASP, with any trials of other spin states, by r²SCAN+rVV10 (71 atoms): 1,856 s on 16 vCPUs (Intel Xeon).", "the guest's vibrations by finite differences, in r²SCAN+rVV10, in VASP (72 atoms): 738 s on 16 vCPUs (AMD EPYC).", "single points in VASP, with any trials of other spin states, by r²SCAN+rVV10, rev-vdW-DF2, RPBE+D3(0), 2 runs (1 to 2 atoms): 210 to 493 s each on 8 vCPUs (AMD EPYC).", "single points in VASP, with any trials of other spin states, by r²SCAN+rVV10, HSE06+D3(BJ), 2 runs (1 to 2 atoms): 146 to 341 s each on 8 vCPUs (AMD EPYC).", "single points in VASP, with any trials of other spin states, by r²SCAN+rVV10 (1 atoms): 458 s on 8 vCPUs (AMD EPYC).", "r²SCAN+rVV10 relaxation in VASP, with any trials of other spin states (2 atoms): 178 s on 8 vCPUs (AMD EPYC)."]}